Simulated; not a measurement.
{"formula": "CdZnSe2", "space_group": "P-4m2", "property": "Seebeck coefficient against doping and temperature", "of": {"carriers": "holes"}, "method": {"name": "Boltzmann equation at a constant relaxation time, on r²SCAN's bands with spin–orbit coupling and without rVV10", "program": "The DFT code and BoltzTraP2 26.3.1"}, "notes": ["BoltzTraP2 interpolated the bands from 126 k-points that symmetry leaves distinct, and misses further points near the edges by about 1 meV.", "Each mass is that of one parabolic band with as many holes and the same conductivity or Seebeck coefficient.", "The values without an axis are for grains of all orientations side by side.", "While one sign of carrier conducts, the coefficient depends on how the relaxation time changes with energy, and not on its length. The second set of values has scattering in proportion to the density of states, which in doped crystals missed measurements by more, nearly always falling short, and sometimes had the wrong sign.", "Doping only moves the Fermi level in the static crystal's bands, which is crude at 10²¹ per cm³. Phonon drag and polarons are left out, and whether the crystal can be so doped or so heated isn't calculated.", "The remaining notes are on the crystal's structure and ground state.", "The gap in r²SCAN+rVV10 is typically 20 to 30% too narrow, by our tests."], "caution": "Some of these results are doubtful; see the notes after them.", "structure": {"cell": {"a": 4.125, "c": 5.939}, "sites": [["Cd", "1a", 0, 0, 0], ["Zn", "1c", 0.5, 0.5, 0.5], ["Se", "2g", 0, 0.5, 0.2739]], "relaxed_in": "r²SCAN+rVV10", "starting_structure": "a calculated one from the Materials Project"}, "values": {"net_doping_per_cm3": [1e+18, 1e+19, 1e+20, 1e+21], "seebeck_coefficient_microvolt_per_K": {"300 K": [445, 266, 136, 45], "600 K": [597, 401, 223, 93], "900 K": [674, 477, 288, 136]}, "seebeck_coefficient_with_scattering_by_density_of_states_microvolt_per_K": {"300 K": [313, 138, 62, 11], "600 K": [466, 275, 125, 34], "900 K": [531, 359, 182, 61]}, "seebeck_coefficient_by_axis_microvolt_per_K": {"a": {"300 K": [435, 257, 134, 44], "600 K": [592, 397, 220, 90], "900 K": [670, 474, 285, 134]}, "c": {"300 K": [477, 290, 140, 48], "600 K": [608, 412, 228, 97], "900 K": [681, 485, 293, 139]}}, "conductivity_over_relaxation_time_1e18_per_ohm_m_s": {"300 K": [0.043, 0.4, 3.4, 29], "600 K": [0.034, 0.34, 3.2, 28], "900 K": [0.031, 0.31, 3.0, 27]}, "conductivity_over_relaxation_time_by_axis_1e18_per_ohm_m_s": {"a": {"300 K": [0.048, 0.44, 3.5, 30], "600 K": [0.036, 0.36, 3.4, 29], "900 K": [0.033, 0.32, 3.2, 28]}, "c": {"300 K": [0.032, 0.31, 3.0, 27], "600 K": [0.03, 0.3, 2.9, 27], "900 K": [0.028, 0.28, 2.8, 26]}}, "undoped_seebeck_coefficient_microvolt_per_K": {"900 K": -514}, "undoped_seebeck_coefficient_with_scattering_by_density_of_states_microvolt_per_K": {"900 K": -691}, "undoped_seebeck_coefficient_by_axis_microvolt_per_K": {"a": {"900 K": -510}, "c": {"900 K": -522}}, "undoped_conductivity_over_relaxation_time_1e18_per_ohm_m_s": {"900 K": 0.0022}, "undoped_conductivity_over_relaxation_time_by_axis_1e18_per_ohm_m_s": {"a": {"900 K": 0.0023}, "c": {"900 K": 0.0021}}, "undoped_carriers_of_each_sign_per_cm3": {"900 K": 9600000000000000.0}, "fermi_level_below_the_valence_band_top_eV": {"300 K": [-0.06, 0.01, 0.09, 0.3], "600 K": [-0.2, -0.08, 0.06, 0.28], "900 K": [-0.37, -0.19, 0.0, 0.26]}, "conductivity_mass_in_electron_masses": {"300 K": [0.66, 0.71, 0.83, 0.98], "600 K": [0.82, 0.83, 0.87, 1.0], "900 K": [0.9, 0.91, 0.93, 1.0]}, "seebeck_mass_in_electron_masses": {"300 K": [0.69, 0.77, 1.1, 1.5], "600 K": [1.1, 1.1, 1.3, 1.6], "900 K": [1.4, 1.4, 1.4, 1.8]}, "highest_power_factor_over_relaxation_time_1e10_W_per_m_K2_s": {"300 K": 6.9, "600 K": 24, "900 K": 50}, "doping_at_that_power_factor_per_cm3": {"300 K": 2e+20, "600 K": 1e+21, "900 K": 1e+21}, "seebeck_coefficient_at_that_power_factor_microvolt_per_K": {"300 K": 95, "600 K": 93, "900 K": 136}, "with_a_coefficient_of_at_least_100_microvolt_per_K": {"highest_power_factor_over_relaxation_time_1e10_W_per_m_K2_s": {"300 K": 6.8, "600 K": 23}, "doping_at_that_power_factor_per_cm3": {"300 K": 2e+20, "600 K": 8e+20}, "seebeck_coefficient_at_that_power_factor_microvolt_per_K": {"300 K": 100, "600 K": 101}}, "gap_of_these_bands_eV": 1.23}, "ground_state": {"method": "r²SCAN+rVV10", "program": "dft", "energy_above_hull_meV_per_atom": 14, "magnetic_order": "none"}, "notes_on_the_results": {"notes": ["The bands have a gap of 1.23 eV, against a gap of 1.35 eV without spin–orbit coupling.", "Within 0.3 eV of their top, the valence bands have maxima at Γ (one valley) and at Γ (one valley, 0.09 eV lower).", "The undoped values hang on the gap, and the coefficient above all on the assumption that electrons and holes have the same relaxation time. At 900 K they hold only for a perfect crystal, since a real one's defects can outnumber so few carriers. At 300 and 600 K the gap is too wide for the sums to give them.", "The highest power factor is sought among the dopings of 10¹⁷ to 10²¹ per cm³ that give the coefficient the carriers' own sign, and leave the Fermi level within 0.5 eV of the gap. At 600 and 900 K it is still rising at one of those limits. At 300 and 600 K its coefficient is under 100 μV/K in size, so the carriers' own conduction of heat would leave a poor thermoelectric.", "The remaining notes are on the crystal's structure and ground state.", "Another structure of this formula, one built by analogy in space group I-42d, lies 10 meV per atom below the crystal."], "on_the_method": {"known_error": "In our only tests with gaps over 1 eV in r²SCAN, on three oxides and TiCoSb, whose gaps reach 2.2 eV, it fell short of all 14 measured coefficients, typically by a third."}}, "run_times": {"this_property": ["r²SCAN single point, 2 runs (4 atoms): 8 s (96 k-points) and 8 s (392 k-points) on 4 vCPUs (AMD EPYC).", "r²SCAN single point with band energies, 2 runs (4 atoms, 96 k-points): 6 s (bands at 3 k-points) and 9 s (bands at 78 k-points) on 4 vCPUs (AMD EPYC).", "r²SCAN+SOC single point with band energies, 4 runs (4 atoms, 96 k-points): from 10 s (bands at 16 k-points) to 20 s (bands at 50 k-points) on 4 vCPUs (AMD EPYC), summing to 60 s.", "BoltzTraP2, band interpolation and Boltzmann transport (4 atoms, 8 bands, 126 irreducible k-points): 16 s on 4 vCPUs (AMD EPYC).", "BoltzTraP2, band interpolation and search for valleys (4 atoms, 8 bands, 126 irreducible k-points): 17 s on 4 vCPUs (AMD EPYC).", "Together these used 8.3 vCPU-minutes."]}}